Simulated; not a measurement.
{"property": "adsorption energy", "adsorbate": "XeF2", "adsorbate_name": "xenon difluoride", "adsorbate_formula": "F2Xe", "surface": "Ru(0001), with a full layer of H in fcc hollows", "series": ["Adsorption of fluorinating gases on Ru(0001), with a full layer of H in fcc hollows, changing the gas", "Adsorption of XeF2 on Ru(0001), changing how the surface is ended"], "definition": "The energy of the slab with one adsorbate, less those of the relaxed clean slab and the free adsorbate, so that a negative one means binding. It has no zero-point, thermal or spin–orbit term.", "method": "Plane-wave PAW DFT, with a dipole correction and Gaussian smearing of 0.2 eV, extrapolated to none. r²SCAN+rVV10 relaxed the slabs at a cutoff of 570 eV with a shifted 2×2 mesh, and their energies are single points with a shifted 3×3 mesh. rev-vdW-DF2 and vdW-DF2 each relaxed the lowest structure and its references again, with no search of its own (so a looser form may be lower in it) and with the slab scaled to its own lattice, at 510 eV (570 for vdW-DF2). The free adsorbate is in a box, at Γ with 0.01 eV of smearing. The DFT code's cutoffs are the middle of a smooth edge, and its single points have its search for lower electronic states. The slab's runs have no spin.", "slab": "The slab was cut from the bulk crystal, with 4 atomic layers. The lowest 2 are held at the bulk's places. Its cell has 64 Ru and 16 H, and one adsorbate on one side, which is 0.99 per nm².", "search": "The learned potential PET-MAD with D3 and another learned potential proposed poses from 208 starts and 24 further moves. DFT took a few steps in 13 trials, and went on to relax 6. The search was for the whole molecule, and didn't look for its reactions, whose products may lie much lower. Starts were put in contact, so a barrier may lie between the gas and a structure here.", "known_errors": "This sort of face wasn't checked against measurements. On others r²SCAN+rVV10 mostly bound small adsorbates too strongly, with mean errors of 23% for atoms, radicals and CO on bare metals, 31% for other molecules there and 41% on bare conducting compounds. Against the RPA on its own structures, on Cu, Ru, Mo and TiN, r²SCAN+rVV10 bound molecules more strongly by 0.42 eV on average (44%, in 38 cases), and atoms and radicals by 0.45 eV (12%, in 17). rev-vdW-DF2 did so by 21% and 13%. In 70 random cases, two searches that were at least as thorough as this one differed by over 0.05 eV in five (by up to 1.2 eV, or about 50%), and in a sixth only one of them found a minimum with the molecule whole. So a lower structure is missed in a few per cent or more. In 25 cases, 1.3 to 2 times the area moved the energy by 0.02 eV on average (1%), and 0.19 at most. On ten metallic faces two more held layers moved CO's and O's energies by 0.06 eV on average (2%), and by 0.13 at most.", "adsorption_energy_eV": {"r²SCAN+rVV10": -0.31, "rev-vdW-DF2": -0.23, "vdW-DF2": null}, "why_null": {"vdW-DF2": "It didn't keep this form in that functional. It is split into Xe (with no bond to the surface) and 2 × F (bonded to the surface's Ru). Within the adsorbate 2 Xe–F bonds opened. Within the slab 2 Ru–H bonds opened."}, "agreement": "The 2 functionals agree on the sign. They span 0.08 eV, or 26% of r²SCAN+rVV10's value.", "lower_product_from_another_start": {"about": "So in r²SCAN+rVV10 the whole adsorbate is at best metastable. The barrier to this wasn't calculated and may be high, and other products may lie lower.", "binding": "It is split into Xe (with no bond to the surface), F (bonded to the surface's Ru) and HF (with H from the slab, with no bond to the surface). Within the adsorbate 2 Xe–F bonds opened. Within the slab 5 Ru–H bonds opened and 2 Ru–H bonds formed.", "energy_from_the_same_zero_eV": {"r²SCAN+rVV10": -4.1, "rev-vdW-DF2": -3.66, "vdW-DF2": -4.15}}, "in_r²SCAN+rVV10": {"geometry": {"about": "A bond here is a distance within 0.4 Å of the sum of two covalent radii, or 0.3 Å with H.", "binding": "No atom of it is within bonding distance of the surface, and it has no ordinary hydrogen bond.", "pair_that_comes_nearest_to_a_bond_ang": {"adsorbate F to surface Ru": 3.25}, "height_of_its_lowest_F_over_the_outermost_Ru_ang": 3.25, "its_most_changed_bonds_free_and_adsorbed_ang": {"Xe–F": [[1.993, 2.007], [1.993, 1.994]]}, "largest_move_in_the_slab_but_for_H_ang": {"Ru": 0.0}, "shortest_distance_to_its_periodic_images_ang": 7.74}, "parts_of_the_energy_eV": {"straining_the_slab": 0.0, "straining_the_adsorbate": 0.0, "joining_the_two_in_those_shapes": -0.31}, "rVV10's_term_within_the_whole_eV": -0.22, "bader_charges_e": {"net_on_the_adsorbate's_atoms": -0.03}, "dipole_of_the_free_adsorbate_debye": 0.0, "work_function_clean_and_covered_eV": [5.08, 5.05], "d_band_centre_of_the_clean_site_from_the_fermi_level_eV": {"Ru": -1.82}, "vibrations": {"about": "Harmonic and unscaled. The slab is fixed. Modes against the surface are rough, and those under 100 cm⁻¹ aren't listed.", "free_per_cm": [549, 508, 209, 208], "adsorbed_per_cm": [534, 487, 209, 204], "change_of_zero_point_energy_on_adsorption_eV": 0.0}, "structure": {"about": "In Å, from the slab's nearest atom, with z along the outward normal.", "cell_ang": [[10.788, 0.0, 0.0], [-5.394, 9.343, 0.0], [0.0, 0.0, 28.0]], "adsorbate": ["Xe 0.17 -3.33 2.94", "F 0.31 -5.19 3.66", "F 0.03 -1.47 2.21"], "nearest_atoms_of_the_slab": ["H 0.00 0.00 0.00", "H 1.37 -2.37 -0.01", "H -1.37 -2.37 0.00", "Ru 0.00 -1.58 -1.03", "H 0.00 -4.70 -0.01", "H 2.69 -0.03 0.01", "H -2.69 -0.03 0.01", "H 2.70 -4.70 0.01", "Ru 1.35 0.75 -1.03", "Ru -1.35 0.75 -1.03"]}}, "as_the_other_functionals_relaxed_it": {"rev-vdW-DF2": {"lattice_longer_by_percent": 0.5, "distance_from_its_F_to_Ru_ang": 3.38}}, "orbital_levels_from_the_vacuum_eV": {"about": "An empty level within 1.2 eV of the vacuum is left out.", "r²SCAN+rVV10": {"free_adsorbate": {"highest_filled": -8.55, "lowest_empty": -3.85}}}, "runs_below": "They are those on the slab with its adsorbate, and any that ran out of memory. The references' had like inputs, and are left out with their warnings. The first steps were stopped after six on purpose, which the DFT code can call a failure.", "run_times": ["relaxations with a learned potential, and not DFT (83 atoms): 16 s on one shared H100.", "search for poses with the learned potential PET-MAD-S 1.6.0 and D3 (83 atoms): 497 s on 16 vCPUs (AMD EPYC).", "r²SCAN+rVV10 first steps from several poses in the DFT code, 4 runs (83 atoms): 317 to 843 s each on 8 vCPUs (AMD EPYC, Intel Xeon).", "r²SCAN+rVV10 relaxation, 6 runs (83 atoms): 75 to 424 s each on 8 vCPUs (AMD EPYC, Intel Xeon).", "r²SCAN+rVV10 forces at displaced structures, for vibrations, in the DFT code (83 atoms): 3,693 s on 8 vCPUs (Intel Xeon).", "r²SCAN+rVV10 single point, 5 runs (83 atoms): 287 to 1,173 s each on 8 vCPUs (AMD EPYC, Intel Xeon).", "rev-vdW-DF2 relaxation, 2 runs (83 atoms): 137 to 207 s each on 8 vCPUs (AMD EPYC).", "rev-vdW-DF2 single point, 2 runs (83 atoms): 106 to 141 s each on 8 vCPUs (AMD EPYC, Intel Xeon).", "vdW-DF2 relaxation, 2 runs (83 atoms): 768 to 845 s each on 8 vCPUs (AMD EPYC).", "vdW-DF2 single point, 2 runs (83 atoms): 85 s each on 8 vCPUs (AMD EPYC)."]}